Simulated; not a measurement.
{"formula": "Zn3TeS2", "space_group": "Cc", "property": "point defect", "of": {"defect": "Ni on Zn's site", "site": ["Zn", "4a", 0.0448, 0.3992, 0.0326]}, "method": {"name": "HSE06 supercell at one k-point, with the atoms held where r²SCAN left them after a search in PBEsol, and corrected for its size", "program": "VASP 6.6.1, with our DFT code for the band gap and the permittivities, and pydefect 0.10.1 for the correction", "known_error": "Twelve levels of V to Ni in five semiconductors, none an oxide or halide, lay 0.2 eV too near the valence band on average and up to 0.75."}, "notes": ["Where Ni has a partly filled d or f shell, its levels are less sure, since its structures and spins come from semilocal functionals, and a hybrid too can misplace such a shell.", "An electron that might trap itself beside it wasn't sought. Only the nearest neighbours are listed, so longer bonds may be left out.", "The remaining notes are on the crystal's structure and ground state.", "The gap in r²SCAN is typically 20 to 30% too narrow, by our tests."], "caution": "Some of these results are doubtful; see the notes after them.", "values": {"host_band_gap_eV": 2.58, "stable_charges": [0, -1], "transition_levels": [{"charges": "0/-1", "above_valence_band_eV": 1.65, "below_conduction_band_eV": 0.93}]}, "structure": {"cell": {"a": 6.892, "b": 11.947, "c": 6.883, "beta": 109.35}, "sites": [["Zn", "4a", 0, 0.0813, 0], ["Zn", "4a", 0.0364, 0.2355, 0.5024], ["Zn", "4a", 0.0448, 0.3992, 0.0326], ["Te", "4a", 0.4021, 0.0859, 0.1348], ["S", "4a", 0.4005, 0.2568, 0.6369], ["S", "4a", 0.4021, 0.4171, 0.1359]], "relaxed_in": "r²SCAN", "starting_structure": "a calculated one from the Alexandria database"}, "ground_state": {"method": "r²SCAN", "program": "our DFT code", "energy_above_hull_meV_per_atom": 42, "magnetic_order": "none"}, "notes_on_the_results": {"notes": ["Charges from +2 to −2 were calculated, in a supercell of 48 atoms whose images lie 10.5 Å apart. There, at one mean-value k-point, away from Γ, VASP relaxed 25 defect structures with PBEsol, and then, with r²SCAN, the best at each charge that the defect held. A relaxation stops, often at its first step in the second functional, once it is predicted to gain under 4 meV more in the first or 8 meV in the second, and that gain is counted. One that runs out of steps may have up to 50 meV left. The size correction (after Kumagai and Oba) uses a static permittivity of 9.6 to 9.7 by axis. Of three sites it is on the one that is lowest at a charge of 0, by 0.23 and 0.29 eV in PBEsol. Its other charges were started only there, and on another site its levels may differ.", "VASP then ran HSE06 on five of the defect's structures and on the perfect cell, with the atoms held. Those are the states that were stable in r²SCAN or might become so, with any other spin that lay lowest in PBEsol but that neither of the two could hold, and the hybrid hasn't tested any other charge. The valence-band top is the perfect cell's highest level, moved by r²SCAN's step from its k-point to the true top, and the gap of 2.6 eV is HSE06's by our DFT code. These values leave out spin–orbit coupling, which narrows the ground state's gap by 0.10 eV.", "As the Fermi level rises through the gap, the defect's charge goes from 0 to −1. (0/−1) lies 1.65 eV above the valence-band top and 0.93 eV below the conduction-band bottom. No positive state was found to be stable in the gap (though the crossing (+1/0) lies only 0.21 eV inside the valence band).", "Counting from the valence-band top, the study from r²SCAN's energies, in the same gap, has (+1/0) at 0.15 eV; (0/−1) at 1.70 eV.", "At a charge of 0, with two unpaired electrons and 84% of the atoms' spin on one Ni, it has 2 S at 2.27 Å and 2 Te at 2.60 Å, where Zn had 2 S at 2.34 Å and 2 Te at 2.59 to 2.63 Å. At a charge of −1, with one unpaired electron and 95% of the atoms' spin on one Ni, it has 2 S at 2.24 Å and 2 Te at 2.58 Å, where Zn had 2 S at 2.34 Å and 2 Te at 2.59 to 2.63 Å.", "HSE06 often makes so wide a gap too narrow, by a few tenths of an eV or, in the widest, by over 2 eV, so levels may lie further from one edge or both than is given, and one just inside the true gap may be missed."]}, "run_times": {"this_property": ["Our DFT code, r²SCAN single point (12 atoms, 36 k-points): 11 s on 4 vCPUs (Intel Xeon 6975P-C).", "Our DFT code, HSE06 single point (12 atoms, 36 k-points): 83 s on 16 vCPUs (Intel Xeon).", "Our DFT code, r²SCAN single point with band energies (12 atoms, 80 k-points, bands at 4 k-points): 13 s on 4 vCPUs (Intel Xeon 6975P-C).", "Our DFT code, r²SCAN DFPT Γ-point phonons, permittivity and Born charges with their ground state (12 atoms, 4×4×4 k-mesh, further k-points of its own for the field's response): 1.8 min on 16 vCPUs (AMD EPYC).", "pydefect, finite-size charge corrections, 27 runs: 1 to 3 s each on 4 vCPUs (AMD EPYC), summing to 58 s.", "Its runs, timed or not, include those on the perfect crystal, and the semilocal search for the defect's structures."]}}